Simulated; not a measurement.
{"formula": "BaSr7Cu3Co5O24", "space_group": "Cm", "property": "magnetic moments under pressure", "method": {"name": "r²SCAN+U (U = 2.3 eV on Co), from cells of slightly less and more volume with the shape and atoms relaxed, at 0 K", "program": "dft", "known_error": "In our tests of r²SCAN on three strongly magnetic metals, the net moment's fall with pressure was within 12% of the measured one in two of them, but three times too small in YFe₂, and in 29 crystals whose d ln m/d ln V was 1 or more, another meta-GGA found no magnetic order in half, and typically differed by a factor of two in the rest."}, "notes": ["The remaining notes are on the crystal's structure and ground state.", "r²SCAN binds monovalent Cu in oxides too weakly against divalent Cu and the metal, by about 0.1 eV for each Cu atom in our test against measurement. So it makes Cu₂O unstable against CuO and Cu, though the real one is stable.", "r²SCAN+U can choose the wrong magnetic order, or give one to a crystal that really has none."], "caution": "Some of these results are doubtful; see the notes after them.", "structure": {"cell": {"a": 10.92, "b": 10.944, "c": 7.651, "beta": 90.02}, "sites": [["Ba", "2a", 0.0002, 0, 0.002], ["Sr", "2a", 0.0009, 0, 0.4945], ["Sr", "2a", 0.4966, 0, 0.4935], ["Sr", "2a", 0.4974, 0, 1.0035], ["Sr", "4b", 0.2491, 0.2485, 1.004], ["Sr", "4b", 0.2489, 0.2486, 0.4948], ["Cu", "2a", 0.2494, 0, 0.249], ["Cu", "4b", 0.4987, 0.2496, 0.2494], ["Co", "2a", 0.2495, 0, 0.7475], ["Co", "2a", 0.7477, 0, 0.2494], ["Co", "2a", 0.7479, 0, 0.7469], ["Co", "4b", 0.4988, 0.2486, 0.7476], ["O", "2a", 0.2487, 0, 0.4971], ["O", "2a", 0.2567, 0, 0.9999], ["O", "2a", 0.7463, 0, 0.0157], ["O", "2a", 0.747, 0, 0.4829], ["O", "4b", 0.121, 0.3736, 0.2491], ["O", "4b", 0.1302, 0.123, 0.7462], ["O", "4b", 0.1261, 0.1286, 0.2536], ["O", "4b", 0.1285, 0.3795, 0.7485], ["O", "4b", 0.3667, 0.3774, 0.7442], ["O", "4b", 0.3723, 0.3698, 0.255], ["O", "4b", 0.3752, 0.1249, 0.2509], ["O", "4b", 0.3707, 0.1208, 0.746], ["O", "4b", 0.4982, 0.246, 0.9854], ["O", "4b", 0.4997, 0.2495, 0.5112]], "relaxed_in": "r²SCAN+U (U = 2.3 eV on Co)", "starting_structure": "a calculated one from the Materials Project"}, "values": {"log_moment_slope_with_log_volume": 1.85, "hydrostatic_bulk_modulus_GPa": 122}, "ground_state": {"method": "r²SCAN+U", "program": "dft", "energy_above_hull_meV_per_atom": 108, "magnetic_order": "ferromagnetic", "kind_of_order_is_decided_in_this_method": false}, "notes_on_the_results": {"notes": ["With 2% less and more volume (steps of 0.02 in ln V), and the shape and atoms relaxed, in the same magnetic order, the pressure changes by +2.52 and −2.35 GPa, which is a bulk modulus of 122 GPa. Each 1% of volume changes a by 0.29%, b by 0.29% and c by 0.42%, and the angles too.", "The integral of the spin density's size, which is 0.43 μB per atom, changes by −4.37% when squeezed and by +3.02% when stretched, so d ln m/d ln V is 1.85. The net moment changes by −0.983 and +0.505 μB per formula unit.", "Its elastic constants didn't settle whether the structure is mechanically stable, and these results are for it with its symmetry kept.", "The remaining notes are on the crystal's structure and ground state.", "The magnetic order is undecided, since the lowest states are too close to rank with confidence.", "The crystal comes out as a metal with its U, which suits insulators: a U favours moments, and an order of charges or orbitals that would open a gap can be missed."]}, "run_times": {"this_property": ["r²SCAN+U relaxation in a fixed cell, 7 runs (40 atoms, 200 k-points, spin-polarised): from 7.3 min (9 steps) to 27 min (5 steps) on 16 vCPUs, summing to 1.8 h."]}}